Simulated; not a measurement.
{"formula": "RhIrB", "space_group": "P2_1/m", "property": "electric field gradients and quadrupole couplings", "method": {"name": "r²SCAN", "program": "dft", "known_error": "These runs use's own PAW data, which differ from the ground state's."}, "notes": ["The gradients are for atoms at rest. Vzz is the tensor's principal value of largest size. A coupling is the size of eQVzz/h, for the isotope's tabulated quadrupole moment Q (Stone, IAEA, INDC(NDS)-0833, 2021).", "Spin–orbit coupling is left out, which can move the gradients at and beside Ir. In our tests it moved some heavy elements' by next to nothing, and Bi's in Bi₂Se₃ by over half."], "caution": "Some of these results are doubtful; see the notes after them.", "values": {"sites": {"Rh": {"Vzz_1e21_V_per_m2": -2.05, "asymmetry": 0.55}, "Ir": {"Vzz_1e21_V_per_m2": -10.6, "asymmetry": 0.36, "Vzz_axis": "at 66° to its shortest bond (to B)", "isotope": "191Ir", "quadrupole_coupling_size_MHz": 208, "highest_NQR_line_MHz": 106}, "B": {"Vzz_1e21_V_per_m2": -0.46, "asymmetry": 0.01, "isotope": "11B", "quadrupole_coupling_size_MHz": 0.454, "highest_NQR_line_MHz": 0.227}}}, "structure": {"cell": {"a": 4.664, "b": 2.804, "c": 5.595, "beta": 104.64}, "sites": [["Rh", "2e", 0.2322, 0.25, 0.4469], ["Ir", "2e", 0.2322, 0.25, 0.9613], ["B", "2e", 0.6045, 0.25, 0.2717]], "relaxed_in": "r²SCAN", "starting_structure": "a calculated one from the Alexandria database"}, "ground_state": {"method": "r²SCAN", "program": "dft", "energy_above_hull_meV_per_atom": 17, "magnetic_order": "none"}, "notes_on_the_results": {"notes": ["By Löwdin's projections in the DFT code, Ir's d orbitals hold 7.82 electrons, and dxy + dx²−y² − (dxz + dyz)/2 − dz² is −0.04, with z along the axis of Vzz. These counts move charge from anions to cations, so they compare only between sites with like neighbours, and to about 0.03 electron. A positive imbalance makes Vzz more positive, but uneven p orbitals, which aren't counted, often outweigh it.", "The gradient at Ir is less sure than the known error says.", "At Rh and B, a coarser mesh of k-points may change the gradient by up to a quarter, or by 0.04 × 10²¹ V/m² where it is small."]}, "run_times": {"this_property": ["r²SCAN single point with electric field gradients (6 atoms, 5,434 k-points): 93 s on 4 vCPUs (Intel Xeon).", "r²SCAN single point with electric field gradients on a coarser k-mesh as a check (6 atoms, 2,574 k-points): 33 s on 4 vCPUs (Intel Xeon).", "r²SCAN single point (6 atoms, 1,232 k-points): 25 s on 4 vCPUs (AMD EPYC).", "Together these used 10 vCPU-minutes."]}}